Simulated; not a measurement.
{"formula": "HoNiSn", "space_group": "Pnma", "property": "optical response and colour of a metal", "method": {"name": "r²SCAN", "program": "our DFT code", "known_error": "In our tests on 21 metals, its reflectance near 633 nm missed the measured one by 4 percentage points in the median, but by 19 to 28 in copper, TiN and AuAl₂, and in an earlier test by 38 in VN."}, "notes": ["The spectrum is that of independent particles, without local fields or spin–orbit coupling. The free electrons' damping isn't calculated, but taken as 0.1 eV. The transitions between bands are smeared by 0.1 eV, and their lifetimes, which would smooth peaks and dips, are left out.", "A reflectance is a flat surface's at normal incidence, and the colour is that of its mirror reflection in daylight. They and ε are means over polarisations. The film is free-standing and has that mean ε, and the sunlight is AM1.5G. The sphere is far smaller than the wavelength, and a value for a range is a mean over photon energy.", "The 4f electrons of Ho are held in the core, so every transition from or to them is missing.", "The lowest plasmon is taken as the first energy at which ε₁ rises through zero with an ε₂ under 2, or under 5 if that zero is sharp. The strongest peak of energy loss can lie far higher. Over 8 eV ε₁ often grazes zero, so the plasmon can be many eV wide, and another zero could have counted. Its energy hasn't been tested against measurement.", "The remaining notes are on the crystal's structure and ground state.", "Ho is calculated as trivalent, with its 4f electrons held in the core, so their moment and levels are left out. Its PAW file is pslibrary's, regenerated with an added f projector that was set by agreement with VASP.", "The ground state's values with spin–orbit coupling are our DFT code's without it, plus the changes that VASP finds in r²SCAN, since our DFT code can't add it with our PAW files that hold 4f electrons in the core."], "structure": {"cell": {"a": 7.07, "b": 4.437, "c": 7.599}, "sites": [["Ho", "4c", 0.0138, 0.25, 0.203], ["Ni", "4c", 0.2999, 0.25, 0.9158], ["Sn", "4c", 0.1904, 0.25, 0.5872]], "relaxed_in": "r²SCAN", "starting_structure": "a calculated one from the Materials Project"}, "values": {"unscreened_plasma_energy_of_free_electrons_eV": 3.58, "least_unscreened_plasma_energy_over_polarisations_eV": 3.2, "polarisation_of_plasmon_and_onset": "along b", "lowest_plasmon_eV": 14.82, "interband_onset_eV": null, "reflectance_percent": {"450 nm": 43, "550 nm": 42, "633 nm": 49, "650 nm": 49}, "permittivity_at_633_nm": {"ε1": 1.8, "ε2": 16}, "interband_ε2": {"0.5 eV": 33, "0.75 eV": 18, "1 eV": 19, "1.25 eV": 19, "1.5 eV": 19, "2 eV": 15, "3 eV": 12, "5 eV": 9.0}, "colour_CIELAB": {"L*": 72, "a*": 4, "b*": 1, "C*": 4}, "sunlight_absorbed_by_an_opaque_piece_percent": 50, "daylight_through_a_10_nm_film_percent": 33, "width_of_hyperbolic_range_eV": 0.0, "absorption_of_a_small_sphere_in_water_um2_per_um3": {"400 to 700 nm": 16, "700 to 1350 nm": 6.8}, "mean_interband_ε2_from_800_to_2500_nm": 20}, "ground_state": {"method": "r²SCAN", "program": "our DFT code", "energy_above_hull_meV_per_atom": 0, "magnetic_order_without_4f_moments": "none"}, "notes_on_the_results": {"notes": ["The free electrons' plasma energy is 3.58 eV (3.2 along a, 4.2 along b and 3.2 along c). The plasmon is given for light polarised along b, where the crystal conducts best. That polarisation's ε₁ first rises through zero at 1.22 eV, but with an ε₂ of 11 that is too damped to count as a plasmon. The lowest zero that is sharp, or has little loss, is the plasmon at 14.82 eV.", "For light polarised along b, the ε₂ of the transitions between bands is already over 1 at 0.3 eV, the lowest energy that is looked at, so no onset is given. A clear window, in which it stays under 1 just above the plasmon, is looked for only where the plasmon lies under 5 eV.", "At 633 nm, by axis, ε is −4.7 + 12i along a, 4.2 + 10i along b and 5.8 + 24i along c. Depending on the polarisation, it reflects 55% along a, 37% along b and 53% along c, a contrast of 18 points.", "The absorption of a small sphere of it in water has no strong, clear peak between 0.5 and 5 eV, but rises to 54 μm² per μm³ by 5 eV. The sphere's plasmon needs ε₁ near −3.5 and a small ε₂.", "From 1.26 eV to 2.21 eV, ε₁ is negative for one polarisation and positive for another, and that is the widest of several such stretches. But to count as hyperbolic it has to be larger in size than ε₂ in both, and no such range is 0.05 eV wide. Within that stretch it comes nearest at 1.76 eV, where ε is −7.0 + 17i along a, 3.2 + 13i along b and 12 + 20i along c."]}, "run_times": {"this_property": ["Our DFT code, r²SCAN single point with independent-particle optics (12 atoms, 240 k-points, 109 empty bands): 43 min on 4 vCPUs (AMD EPYC)."]}}